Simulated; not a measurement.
{"material": "amorphous GeSb₂Te₄", "nominal_atomic_percent": {"Ge": 14.29, "Sb": 28.57, "Te": 57.14}, "how_its_cells_were_made": "A learned potential (a NEP) cooled 6 melts of about 98 atoms (starting temperature 1200 K) at 0.7 to 6.3 K/ps, under 0.3 GPa, and another, PET-MAD, annealed them. VASP, in r²SCAN+rVV10 without spin, then relaxed each glass's atoms and volume at 0 K. The melts were cooled under a load, which was chosen to bring six trial glasses near their measured densities. So fast a quench leaves more disorder than a real glass has, and the composition may really crystallise or unmix.", "cell": "Number 3 of 6. One cell's values scatter about the glass's.", "atoms_in_the_cell": {"Ge": 14, "Sb": 28, "Te": 56}, "structure": {"method": "A learned potential's quench, last relaxed in r²SCAN+rVV10 by our DFT code.", "cubic_cell_side_angstrom": 14.959, "positions_angstrom": {"Ge": [[4.39, 0.8, 7.42], [8.78, 2.7, 1.55], [14.9, 10.26, 1.33], [8.6, 10.12, 7.36], [0.99, 3.32, 2.7], [13.16, 12.74, 11.83], [5.05, 9.98, 7.31], [4.68, 5.18, 7.08], [2.57, 11.61, 3.03], [14.81, 6.53, 0.05], [6.42, 7.17, 9.85], [10.48, 10.21, 0.35], [12.28, 2.55, 2.05], [10.85, 4.82, 13.99]], "Sb": [[9.45, 13.82, 1.7], [5.82, 12.79, 9.94], [10.51, 11.05, 4.46], [1.98, 13.41, 13.67], [1.26, 8.3, 10.01], [11.63, 1.27, 10.63], [2.05, 7.4, 13.65], [12.37, 7.76, 11.81], [1.34, 2.77, 6.6], [3.43, 5.69, 4.73], [7.99, 3.44, 5.17], [9.99, 6.49, 5.59], [13.23, 5.24, 4.56], [7.82, 6.19, 1.13], [14.44, 14.06, 3.87], [4.85, 5.01, 12.54], [1.21, 12.05, 11.19], [9.25, 0.72, 12.26], [0.85, 1.65, 10.9], [8.37, 3.17, 10.86], [4.77, 2.14, 0.51], [9.18, 10.67, 12.03], [6.98, 10.17, 2.68], [4.15, 11.6, 14.29], [0.93, 9.31, 5.71], [8.08, 14.69, 7.56], [14.67, 13.92, 7.78], [12.39, 9.06, 7.75]], "Te": [[10.78, 4.62, 11.27], [11.53, 4.41, 6.7], [0.74, 5.95, 2.51], [5.56, 7.69, 12.34], [12.5, 13.98, 5.9], [8.68, 13.15, 10.1], [9.53, 8.85, 2.78], [6.98, 0.69, 1.43], [14.06, 2.32, 4.3], [0.8, 1.91, 0.54], [5.69, 8.02, 1.21], [3.31, 2.93, 3.91], [13.86, 0.48, 12.62], [9.72, 8.17, 13.5], [10.59, 2.07, 14.48], [1.7, 14.18, 5.61], [4.84, 12.59, 1.97], [6.9, 8.8, 5.71], [8.33, 12.84, 4.17], [13.11, 8.43, 0.78], [14.69, 12.6, 0.19], [6.49, 5.13, 3.45], [5.8, 12.66, 7.02], [6.25, 1.21, 5.4], [2.37, 9.45, 1.27], [11.28, 5.08, 2.47], [3.39, 5.17, 14.93], [7.19, 4.2, 14.09], [9.84, 7.77, 8.15], [3.54, 9.85, 4.87], [8.03, 11.51, 0.22], [14.19, 2.09, 8.57], [10.92, 12.63, 13.46], [14.39, 11.0, 3.91], [11.83, 12.28, 2.27], [0.36, 10.91, 8.0], [10.32, 1.26, 3.41], [11.59, 10.19, 10.52], [5.9, 13.7, 13.2], [1.09, 5.62, 6.48], [3.52, 3.22, 8.5], [1.75, 5.79, 11.35], [9.71, 2.07, 8.5], [2.31, 14.43, 9.8], [13.58, 4.69, 13.65], [6.18, 0.73, 9.45], [12.36, 8.05, 4.93], [11.96, 13.61, 9.53], [7.24, 4.87, 7.52], [2.83, 0.22, 1.56], [7.02, 9.82, 9.61], [3.43, 10.33, 11.05], [13.63, 6.92, 9.11], [14.86, 9.31, 12.33], [4.53, 1.12, 12.8], [4.07, 7.3, 8.46]]}}, "density": {"method": "The volume that VASP's r²SCAN+rVV10 gave after the learned potential's quench.", "known_error": "It was about 4% under the measured density in 32 chalcogenide glasses and films.", "g_per_cm3": 5.74}, "thermal_conductivity": {"method": "Calculated by the harmonic theory of Allen and Feldman, in r²SCAN+rVV10 without spin, by our plane-wave PAW DFT code. That relaxed the cell's atoms again at its volume, to 0.003 eV/Å, and found its force constants by perturbation theory, at 300 eV and Γ. They were interpolated to 4×4×4 wavevectors, with the long-ranged forces of the Born charges. A mode's diffusivity sums its couplings to the others by the heat flux, and we gave that sum's delta function a Gaussian's standard deviation of 0.28 meV, which is four spacings of the lower half of the modes. The modes have Bose–Einstein statistics, and the structure is frozen at every temperature. Anharmonicity, the long free paths of sound waves, any electrons' heat and a film's interfaces are left out.", "known_error": "It usually reads low, and it failed its check on changes. For about 35 chalcogenide glasses and films at room temperature, it gave a median of about 0.75 of the measured value, and 0.6 to 1.15 for eight in ten. Most bulk selenides read about 0.7, as did Ge₂Sb₂Te₅, the best-measured film, while one laboratory's films and two Te-rich glasses mostly read high. It followed the changes among bulk Ge–Ga–Se glasses, but among like tellurides it did worse than assuming none. Other temperatures are unchecked, and many such glasses soften or crystallise below 600 K.", "cautions": ["Some of these results are doubtful; see the notes after them."], "at_300_k_w_per_m_k": 0.166, "along_x_y_and_z_at_300_k_w_per_m_k": [0.169, 0.167, 0.161], "by_temperature_w_per_m_k": {"100 K": 0.154, "150 K": 0.161, "200 K": 0.164, "250 K": 0.165, "300 K": 0.166, "400 K": 0.166, "500 K": 0.167, "600 K": 0.167}, "notes_on_the_results": {"cautions": ["In this cell, some interpolated modes away from Γ are imaginary, and are left out."]}}, "dielectric_response": {"method": "Perturbation theory in r²SCAN+rVV10 by our DFT code, on one shifted k-point, with the ions' part from the harmonic modes at Γ. One soft mode can dominate that part in a cell.", "known_error": "These weren't checked against measurements, and defect levels in a quenched cell's gap can inflate them. In 99 chalcogenide cells the electronic constant was a median 6% above that of a method in VASP, and the static one 9%. In this cell, the program warned that the k-points may be too few for this response.", "electronic_dielectric_constant": 20.4, "static_dielectric_constant": 48.1, "mean_born_charges_e": {"Ge": 2.32, "Sb": 3.43, "Te": -2.3}}, "notes_on_the_results": {"remarks": ["5 of the 6 melts showed Bragg peaks at first, and ended amorphous only when cooled again, faster."]}, "run_times": ["r²SCAN+rVV10 relaxation, perturbation theory with a field and Allen–Feldman sums in our DFT code (98 atoms): 3,085 s on 16 vCPUs (AMD EPYC)."]}